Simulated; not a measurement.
{"material": "amorphous SiO₂/largely crystalline HfO₂ with an oxide layer of 50% Dy and 50% Ra, at 3.6×10¹⁴ cations/cm²", "family": "thinner and thicker dipole layers between amorphous silica and largely crystalline hafnia", "design": {"dopant": "Ra", "codopant": "Dy", "share": 50, "cations": 4}, "added_cations_1e14_per_cm2": {"Dy": 1.81, "Ra": 1.81}, "method": "Learned potentials made this structure. NEP89 quenched the two films, and PET-MAD relaxed them, and then, with every mass set to 25 u, melted the middle of the stack at 5000 K, held it at 3200 K for 4.5 ps, cooled it to 1400 K in 9 ps and then to 100 K, and relaxed it. r²SCAN in our DFT code at 500 eV (PAW, Γ point, dipole correction) then relaxed it for up to 12 steps, towards 0.12 eV/Å. Atoms tagged 0 stayed where the potentials put them, and those tagged 2 moved as one body. The undoped stacks' and crystalline oxides' values were calculated beforehand in our DFT code, with the same PAW files. A threshold shift is the vacuum step of a blank, which is the same stack with a layer of HfO₂, less this stack's. The learned potential is poor for open 4f shells, so it melted Y in place of Dy, and only the DFT relaxation tells the two apart. There Dy is trivalent, with its 4f electrons held in the core, so their levels are left out of the gap. The blank's layer has as many cations as this one. What HSE06 adds to the blank is taken from a blank with eight. No cell was tested for whether bonds still join the silica to the hafnia.", "check_against_measurements": "At this dose the method failed its check. With La, Al and Y, mean shifts from the blank were 0.165 V off, where predicting no shift gives 0.166, though the three came out in the measured order. From the stack with no layer, which wasn't the check's zero, they were 0.05 V off. The measured values were interpolated or scaled from other doses, and the other elements and quantities are unchecked at this one. Measured with Dy alone, in other stacks: about −0.25 V from a 1 nm cap, of which an unknown share reached the interface (Van Elshocht et al., Journal of Vacuum Science and Technology B 27, 209, 2009). No measured shift was compared for Ra.", "limits": "There is no silicon channel, gate metal or fixed charge, and the layer was put at the interface by hand. The potentials have no explicit long-range electrostatics. PET-MAD's energies favour large dipoles more than r²SCAN's do, so it probably exaggerates differences between layers. The slab's free faces can set its gap. The melt's height is fixed by an assumed volume for each oxide, which the added thickness mostly repeats.", "note": "This is one small glass. Its step scatters from glass to glass by 0.6 to 1.2 V, depending on the layer, so only the mean of many is a prediction. A state's shares are as our DFT code divides it among the atoms, and another division would give other shares.", "caution": "Some of these results are doubtful; see the notes after them.", "zero_of_the_shifts": "The blank only adds HfO₂ to HfO₂, which should shift nothing, yet its vacuum step lies 0.21 ± 0.05 V from that of the stack with no layer, for an unknown cause. So the zero of these shifts is unsure by about that much, and those from the blank were mostly more negative than the measured ones.", "threshold_shift_of_all_cells_V": {"mean": -0.518, "standard_error": 0.079, "cells": 128, "mean_from_the_stack_with_no_layer": -0.305}, "r2SCAN": {"vacuum_step_hafnia_less_silica_eV": -2.03, "slab_gap_eV": 4.012, "highest_filled_state_shares": {"O": 0.95, "Si": 0.03, "Hf": 0.01, "Dy": 0.01, "Ra": 0.0}, "lowest_empty_state_shares": {"O": 0.39, "Si": 0.0, "Hf": 0.61, "Dy": 0.0, "Ra": 0.0}, "threshold_shift_V": 1.367, "largest_force_left_eV_per_angstrom": 0.11, "dopants": {"Dy": {"effective_coordination_number": 4.41, "oxygen_bond_angstrom": 2.209, "share_of_its_oxygens_on_Si": 0.7, "share_of_its_oxygens_on_Hf": 0.4}, "Ra": {"effective_coordination_number": 6.06, "oxygen_bond_angstrom": 2.862, "share_of_its_oxygens_on_Si": 0.62, "share_of_its_oxygens_on_Hf": 0.54}}, "Si_O_Si_bridges": 42, "oxygens_on_one_Si": 12, "O_O_bonds": 0}, "structure_from_the_learned_potentials": {"cell_angstrom": [10.5, 10.5, 28.0], "elements": "O Si Si O Si Si O O O O O O O O Si Si O Si O O Si O Si O O O O O O O O O Si Si Si Si O Si O O O O O O O O O Si Si Si O O Si O Si Si Si O O Si O Si O O O O O O O O Si O O O O Hf O Hf Hf O O Hf O O Hf O O O O O O O O O Hf O O O O Hf Hf O Hf Hf Hf O O Hf O Hf O O Hf Hf Hf O Hf O Hf Hf O Hf O O O O O O O O O O O O Hf O O Hf O O Hf Hf O O Dy O Ra O O Ra O Dy O", "tags": "001111010100100111101010100001111000001110011111100001000101111000001001212112212111211222221112121212211222212222211212111111122121111222211212111111111", "positions_angstrom": [[3.792, 8.636, 7.646], [7.759, 6.128, 5.913], [9.84, 1.32, 9.522], [5.756, 0.402, 10.402], [0.213, 8.709, 9.043], [2.222, 8.209, 11.528], [2.529, 9.743, 5.717], [4.062, 5.136, 9.827], [0.84, 8.974, 7.52], [9.719, 7.372, 9.025], [9.82, 1.981, 8.049], [0.315, 0.647, 6.029], [1.428, 8.386, 10.101], [5.934, 2.507, 5.623], [5.158, 8.145, 8.388], [6.006, 6.884, 15.312], [7.423, 3.83, 11.921], [3.194, 1.132, 9.019], [3.027, 2.276, 10.158], [5.305, 6.587, 8.005], [0.929, 1.859, 14.025], [7.894, 6.068, 7.524], [3.268, 5.139, 11.229], [7.062, 10.428, 5.577], [6.387, 2.965, 9.705], [6.581, 5.103, 5.465], [7.075, 1.338, 7.775], [5.059, 8.904, 5.34], [7.426, 7.683, 5.504], [5.177, 8.382, 9.966], [3.689, 9.161, 11.886], [5.743, 5.593, 14.439], [7.803, 3.479, 10.413], [0.003, 4.905, 6.052], [1.467, 10.311, 6.802], [2.9, 5.617, 5.846], [6.392, 8.9, 7.645], [5.436, 4.038, 5.93], [1.831, 4.314, 11.116], [2.811, 6.676, 11.613], [8.586, 2.003, 10.287], [0.161, 3.307, 5.899], [8.515, 2.015, 5.726], [4.123, 4.498, 12.417], [1.209, 8.524, 12.697], [1.295, 0.338, 14.474], [0.571, 1.908, 10.387], [8.81, 1.311, 14.935], [6.061, 1.514, 9.08], [7.073, 1.446, 6.156], [10.377, 5.223, 7.651], [4.625, 1.343, 8.354], [3.629, 8.592, 6.01], [8.61, 4.746, 9.626], [6.535, 8.962, 6.006], [9.963, 1.967, 6.429], [4.356, 5.309, 8.27], [1.795, 2.206, 12.664], [9.2, 5.596, 5.331], [1.763, 2.687, 11.104], [3.267, 10.243, 9.799], [4.57, 9.751, 10.585], [9.967, 10.16, 9.458], [1.372, 5.433, 5.378], [4.016, 4.548, 5.259], [2.956, 5.472, 7.472], [5.168, 4.098, 7.546], [2.117, 0.875, 7.876], [7.551, 2.326, 15.204], [3.246, 7.139, 5.438], [9.157, 5.873, 8.504], [7.471, 7.564, 15.268], [4.367, 7.425, 22.741], [6.201, 3.939, 17.04], [0.869, 10.239, 22.696], [6.279, 10.406, 18.65], [4.341, 9.454, 19.037], [0.869, 3.619, 21.206], [4.369, 8.871, 21.219], [0.718, 1.161, 18.561], [6.121, 5.034, 20.724], [4.401, 2.848, 16.931], [4.416, 6.512, 18.954], [9.823, 1.975, 13.815], [4.368, 3.618, 21.208], [0.844, 9.147, 19.022], [9.651, 9.104, 16.967], [6.121, 10.284, 20.734], [0.868, 4.984, 22.681], [7.866, 10.238, 22.695], [7.871, 4.986, 22.681], [2.619, 5.033, 20.725], [7.816, 3.875, 19.067], [0.945, 7.607, 15.322], [2.456, 10.467, 18.61], [7.866, 2.181, 22.737], [4.552, 2.624, 14.992], [7.866, 7.425, 22.739], [4.38, 3.887, 19.006], [6.118, 6.281, 22.311], [0.947, 2.722, 17.229], [4.367, 2.179, 22.739], [0.869, 8.872, 21.221], [9.613, 10.444, 18.484], [7.82, 2.679, 17.286], [2.619, 2.504, 20.924], [9.619, 7.758, 20.929], [7.868, 8.872, 21.22], [9.617, 10.284, 20.739], [2.664, 5.284, 18.649], [6.118, 7.758, 20.928], [2.618, 10.285, 20.737], [9.618, 6.279, 22.311], [9.617, 1.037, 22.32], [2.618, 6.28, 22.311], [9.643, 6.586, 17.069], [9.615, 5.249, 18.609], [0.868, 2.181, 22.736], [0.883, 7.742, 17.29], [6.118, 1.033, 22.318], [6.159, 9.056, 17.225], [4.339, 7.93, 17.47], [2.646, 9.191, 17.086], [7.982, 1.146, 18.632], [2.892, 1.49, 17.372], [9.604, 3.777, 17.195], [8.54, 10.31, 14.493], [9.618, 2.506, 20.925], [4.372, 10.237, 22.693], [9.524, 1.35, 16.497], [4.37, 4.984, 22.681], [0.892, 6.358, 18.84], [0.947, 3.852, 19.017], [2.722, 6.666, 17.098], [7.976, 7.802, 17.247], [9.619, 5.033, 20.723], [6.117, 2.505, 20.925], [7.867, 3.62, 21.206], [2.619, 7.759, 20.929], [5.699, 1.403, 17.51], [6.101, 5.226, 18.63], [2.618, 1.035, 22.319], [7.97, 9.119, 19.04], [0.868, 7.425, 22.74], [5.948, 3.731, 13.505], [4.654, 7.845, 15.314], [2.524, 5.577, 14.567], [7.815, 6.393, 18.746], [5.957, 6.538, 16.964], [3.933, 10.373, 14.545], [1.304, 2.898, 15.201], [10.396, 9.136, 14.307], [2.627, 4.054, 17.018]]}, "structure_after_r2SCAN": {"cell_angstrom": [10.5, 10.5, 28.0], "elements": "O Si Si O Si Si O O O O O O O O Si Si O Si O O Si O Si O O O O O O O O O Si Si Si Si O Si O O O O O O O O O Si Si Si O O Si O Si Si Si O O Si O Si O O O O O O O O Si O O O O Hf O Hf Hf O O Hf O O Hf O O O O O O O O O Hf O O O O Hf Hf O Hf Hf Hf O O Hf O Hf O O Hf Hf Hf O Hf O Hf Hf O Hf O O O O O O O O O O O O Hf O O Hf O O Hf Hf O O Dy O Ra O O Ra O Dy O", "tags": "001111010100100111101010100001111000001110011111100001000101111000001001212112212111211222221112121212211222212222211212111111122121111222211212111111111", "positions_angstrom": [[3.792, 8.636, 7.646], [7.759, 6.128, 5.913], [9.899, 1.338, 9.533], [5.768, 0.402, 10.379], [0.234, 8.708, 9.039], [2.212, 8.3, 11.497], [2.529, 9.743, 5.717], [4.079, 5.194, 9.83], [0.84, 8.974, 7.52], [9.718, 7.38, 9.025], [9.82, 1.981, 8.049], [0.315, 0.647, 6.029], [1.493, 8.369, 10.024], [5.934, 2.507, 5.623], [5.158, 8.145, 8.388], [6.59, 7.455, 15.11], [7.57, 3.864, 11.878], [3.191, 1.177, 8.998], [3.035, 2.411, 10.019], [5.305, 6.587, 8.005], [1.201, 2.098, 13.968], [7.894, 6.068, 7.524], [3.351, 5.256, 11.262], [7.062, 10.428, 5.577], [6.421, 2.961, 9.706], [6.581, 5.103, 5.465], [7.075, 1.338, 7.775], [5.059, 8.904, 5.34], [7.426, 7.683, 5.504], [5.137, 8.406, 9.959], [3.689, 9.215, 11.896], [6.283, 6.17, 14.237], [7.859, 3.458, 10.374], [0.003, 4.905, 6.052], [1.467, 10.311, 6.802], [2.9, 5.617, 5.846], [6.392, 8.9, 7.645], [5.436, 4.038, 5.93], [1.939, 4.389, 11.188], [2.825, 6.777, 11.64], [8.614, 1.974, 10.28], [0.161, 3.307, 5.899], [8.515, 2.015, 5.726], [4.326, 4.758, 12.429], [1.122, 8.684, 12.565], [1.34, 0.562, 14.436], [0.601, 2.003, 10.405], [9.082, 1.814, 14.779], [6.065, 1.516, 9.075], [7.073, 1.446, 6.156], [10.377, 5.223, 7.651], [4.625, 1.343, 8.354], [3.629, 8.592, 6.01], [8.638, 4.728, 9.593], [6.535, 8.962, 6.006], [9.963, 1.967, 6.429], [4.356, 5.309, 8.27], [2.071, 2.205, 12.573], [9.2, 5.596, 5.331], [1.847, 2.773, 11.06], [3.243, 10.337, 9.858], [4.555, 9.78, 10.588], [10.041, 10.18, 9.486], [1.372, 5.433, 5.378], [4.016, 4.548, 5.259], [2.956, 5.472, 7.472], [5.168, 4.098, 7.546], [2.117, 0.875, 7.876], [7.912, 2.92, 15.076], [3.246, 7.139, 5.438], [9.157, 5.873, 8.504], [8.095, 8.094, 15.077], [4.918, 7.998, 22.586], [6.694, 4.524, 16.879], [1.42, 10.812, 22.541], [6.826, 10.958, 18.507], [4.886, 10.0, 18.878], [1.42, 4.192, 21.051], [4.92, 9.444, 21.064], [1.226, 1.676, 18.306], [6.672, 5.607, 20.569], [4.94, 3.376, 16.816], [4.995, 7.084, 18.768], [10.161, 2.526, 13.757], [4.919, 4.191, 21.053], [1.36, 9.702, 18.864], [10.142, 9.606, 16.784], [6.672, 10.857, 20.579], [1.419, 5.557, 22.526], [8.417, 10.811, 22.54], [8.422, 5.558, 22.526], [3.17, 5.606, 20.57], [8.352, 4.426, 18.901], [1.436, 8.135, 15.209], [2.984, 10.982, 18.467], [8.417, 2.754, 22.582], [4.952, 3.059, 14.918], [8.417, 7.998, 22.584], [4.914, 4.46, 18.872], [6.668, 6.853, 22.156], [1.538, 3.273, 17.101], [4.917, 2.752, 22.584], [1.42, 9.445, 21.066], [10.103, 10.994, 18.273], [8.284, 3.176, 17.172], [3.17, 3.077, 20.769], [10.17, 8.331, 20.774], [8.419, 9.444, 21.065], [10.168, 10.857, 20.584], [3.215, 5.851, 18.489], [6.668, 8.33, 20.773], [3.169, 10.858, 20.582], [10.168, 6.852, 22.156], [10.168, 1.61, 22.165], [3.169, 6.853, 22.156], [10.152, 7.092, 16.934], [10.16, 5.755, 18.441], [1.419, 2.754, 22.58], [1.414, 8.289, 17.127], [6.669, 1.606, 22.163], [6.729, 9.618, 17.083], [4.896, 8.496, 17.267], [3.193, 9.751, 16.916], [8.517, 1.697, 18.61], [3.494, 2.046, 17.374], [10.181, 4.245, 17.058], [8.779, 10.849, 14.281], [10.168, 3.078, 20.77], [4.923, 10.81, 22.538], [9.726, 1.766, 16.369], [4.92, 5.557, 22.526], [1.428, 6.889, 18.671], [1.513, 4.403, 18.895], [3.274, 7.228, 16.961], [8.486, 8.315, 17.14], [10.17, 5.606, 20.568], [6.667, 3.078, 20.77], [8.418, 4.193, 21.051], [3.17, 8.332, 20.774], [6.329, 2.017, 17.421], [6.641, 5.791, 18.464], [3.169, 1.608, 22.164], [8.513, 9.654, 18.888], [1.419, 7.998, 22.585], [6.272, 4.173, 13.519], [5.25, 8.427, 15.155], [2.985, 6.088, 14.467], [8.352, 6.936, 18.642], [6.572, 7.109, 16.776], [4.019, 10.814, 14.385], [1.813, 3.089, 15.1], [10.419, 9.356, 14.241], [3.15, 4.599, 16.858]]}, "notes_on_the_results": {"known_limit": "Where our DFT code holds a lanthanide's 4f shell in the core, it uses pslibrary's PAW files with an added f projector. That projector was set by agreement with VASP, so a repeat in VASP isn't wholly independent. "}, "run_times": ["melt and quench of 2 cells with the learned potential PET-MAD, 64 runs (153 atoms): 2,595 to 5,361 s each on 4 vCPUs (AMD EPYC, Intel Xeon).", "r²SCAN relaxation in our DFT code, 128 runs (153 atoms): 208 to 2,687 s each on 16 vCPUs (AMD EPYC, Intel Xeon).", "HSE06 single point in our DFT code, 4 runs (153 atoms): 413 to 945 s each on 16 vCPUs (AMD EPYC, Intel Xeon)."]}